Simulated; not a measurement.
{"property": "local vibrational modes of a defect", "host": "germanium", "formula": "Ge", "defect": "As on a site of Ge paired with P on a site of Ge", "symbol": "As_Ge–P_Ge", "charge": "0", "space_group_of_the_host": "Fd-3m", "series": ["Local modes of P on a site of Ge paired with another defect, in germanium", "Local modes of As_Ge–P_Ge in germanium, by charge", "Local modes of As_Ge–P_Ge(0) across hosts"], "method": "Every value is calculated by DFT, and not measured, in the plane-wave PAW program VASP 6.6.1, and is in the meta-GGA r²SCAN unless it's under another method's name. The cell has 64 sites, on the measured lattice (at 298 K, doi:10.1107/S0021889875010965), with a shifted 2×2×2 k-mesh, a cutoff of 500 eV and the PAW files As_GW, Ge_d and P_GW. Each run began with a rough one in PBEsol. The form and spin that it starts from were the lowest at this charge in HSE06, in a search of many sites, shapes and spins in our DFT code, on an earlier build, in which this charge is stable for some Fermi levels. That leaves out states whose carrier spreads into the host's bands. Such a search misses a lower form in about 4% of cases. r²SCAN relaxed that start, and moved the light atom (P#1) by ±0.02 Å along three axes. The other force constants began as the perfect supercell's in r²SCAN, with guessed springs for new bonds. Those that a local mode needs were then calculated, by further moves along it, until at least 95% of it lay along calculated moves. That analysis is by our own code. To compare methods, r²SCAN, the screened hybrid HSE06 and the GGAs PBEsol and RPBE were each set to relax the defect in a cell of 64 sites with one k-point, and to move it there along the highest of those modes, up to three (only the highest of a degenerate set), allowing for a small change in their shape. All keep that one lattice. Each method's own would change its values. There is no dispersion term, spin–orbit coupling, temperature or zero-point expansion of the lattice.", "lab_check": "For modes of heavier atoms, r²SCAN passed a check against 45 measured lines in semiconductors, with none in an oxide. It found no mode for one. Its harmonic values of the rest were 2.0% off on average and 9% at worst, and its changes between defects in one host were 8% off, with the right sign in 269 of the 270 that were over 3%. HSE06 was about 2% off, and PBEsol and RPBE 3 to 4% too low. Over both H and heavier atoms, 45 isotope shifts were 4.6% off. Most of the measured lines were read in abstracts, reviews and tables, and no mode in a gap of the host's bands was among them.", "known_error": "No larger cell was tried in this host. In silicon, a cell of this size with this k-mesh mostly gave wavenumbers up to 3% lower than one of 216 sites, and another structure for H beside Pt or Ag. Harder PAW files at 950 eV changed 115 defects' modes by 0.5% on average and 7% at most. Moving every atom changed three defects' by at most 0.2%. A mode near a band's edge can count as local in one cell and not in another, and one can be missed if it's weakly localised, above all in a gap, or if it lies mostly on a displaced neighbour. Under 1,000 cm⁻¹ HSE06's values, which come from its forces, are now and then rough. ", "definitions": "A local mode here lies outside the perfect crystal's phonon bands (over 1% above their top, or in a gap and 2.5% clear of them), and has at least 30% of its kinetic energy on the light atoms and their neighbours. The defect's other atoms may have modes of their own, which are given apart, and only where they were calculated and lie over 2% above the bands. The point group is that of the atoms within about 3 Å of the defect, to 0.05 Å. Modes that it makes degenerate are given as one, at their mean, since the cell's shape and its k-points can split them, and can lower the point group too. Wavenumbers are harmonic unless they're called anharmonic, and are for each element's commonest isotope. Whether a mode shows in infrared absorption or Raman scattering isn't calculated. A light atom's force constants and own wavenumbers are with every other atom held, along its three principal axes, and aren't lines of a spectrum. Its quartiles are those of the wavenumbers among which its kinetic energy along that axis is shared once all atoms move. Inside the host's bands these are rough, since they rest mostly on the perfect crystal's force constants, and are no sharp lines. A small v is a vacancy.", "structure_in_r²SCAN": {"shape": "One As lies on a 4-fold site of Ge, with 3 Ge at 2.47 Å. One P lies between the sites, with 3 Ge at 2.33 Å. A 4-fold site of Ge is empty, 2.25 Å from the As and 1.08 Å from the P. Those two atoms are 3.33 Å apart.", "point_group": "C3v", "atoms_Å": {"P#1": "0.000 0.000 0.000", "Ge#2": "2.020 0.827 -0.827", "Ge#3": "-0.827 0.827 2.020", "Ge#4": "-0.827 -2.020 -0.827", "As#5": "1.921 -1.920 1.920"}, "largest_force_left_eV/Å": 0.006}, "electrons_in_r²SCAN": {"net_spin_μB": 0, "least_gap_within_one_spin_at_the_k_point_eV": 0.87, "energies_of_other_net_spins_above_it_unrelaxed_with_64_sites_and_one_k_point_eV": {"2 μB": 0.78}}, "top_of_the_host's_phonon_bands_in_r²SCAN": "297 cm⁻¹, from the force constants of a perfect cell of 216 sites.", "local_modes": [{"r²SCAN_wavenumber_cm⁻¹": 387, "degeneracy": 2, "split_in_this_cell_into_cm⁻¹": [387, 387], "lies": "30% above the host's phonon bands", "shares_of_its_kinetic_energy": {"P#1": 0.78, "Ge#2": 0.07, "Ge#3": 0.07, "Ge#4": 0.07}, "by_method_with_64_sites_and_one_k_point_cm⁻¹": {"r²SCAN": 396, "HSE06": 401, "PBEsol": 378, "RPBE": 386}, "methods'_range_as_%_of_their_mean": 5.9}], "light_atoms_in_r²SCAN": [{"atom": "P#1", "neighbours_Å": {"Ge#4": 2.334, "Ge#3": 2.334, "Ge#2": 2.334}, "principal_axes": [{"axis": "-0.37 -0.82 -0.45", "force_constant_eV/Å²": 14.0, "own_wavenumber_cm⁻¹": 350, "quartiles_cm⁻¹": [390, 390, 390]}, {"axis": "0.73 0.05 -0.68", "force_constant_eV/Å²": 14.0, "own_wavenumber_cm⁻¹": 350, "quartiles_cm⁻¹": [390, 390, 390]}, {"axis": "0.58 -0.58 0.58", "force_constant_eV/Å²": 1.62, "own_wavenumber_cm⁻¹": 119, "quartiles_cm⁻¹": [110, 120, 120]}]}], "bonds_by_method_with_64_sites_and_one_k_point_Å": {"mean from P#1 to Ge#4, Ge#3 and Ge#2": {"r²SCAN": 2.33, "HSE06": 2.334, "PBEsol": 2.344, "RPBE": 2.344}}, "host_crystal": {"primitive_cell_Å": ["0.0000 2.8289 -2.8289", "-2.8285 -2.8288 0.0000", "0.0000 2.8289 2.8289"], "supercell_matrices": {"64 sites": [[2, 4, 2], [2, 0, 2], [2, 0, -2]]}}, "run_times": ["r²SCAN relaxation, force constants and local modes, in VASP, in the small cell, on a 2×2×2 k-mesh (64 atoms): 3,361 s on 32 vCPUs (Intel Xeon).", "r²SCAN relaxation and displacements, in VASP, in the small cell (64 atoms): 1,222 s on 16 vCPUs (AMD EPYC).", "HSE06 relaxation and displacements, in VASP, in the small cell (64 atoms): 1,965 s on 32 vCPUs (Intel Xeon).", "PBEsol relaxation and displacements, in VASP, in the small cell (64 atoms): 451 s on 16 vCPUs (AMD EPYC).", "RPBE relaxation and displacements, in VASP, in the small cell (64 atoms): 483 s on 16 vCPUs (Intel Xeon).", "r²SCAN single point at another spin, in VASP, in the small cell (64 atoms): 178 s on 32 vCPUs (AMD EPYC)."]}